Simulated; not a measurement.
{"conductor": "CuAl2 (θ phase)", "boundary": "Σ5 (310)[001] symmetric tilt boundary", "disorientation_deg": 36.9, "guest": "Ag in place of Al", "series": ["The resistance that guests add to the Σ5 (310)[001] symmetric tilt boundary of CuAl2 (θ phase)", "The resistance that Ag adds to conductors' grain boundaries"], "method": "Landauer transmission at zero bias between two semi-infinite perfect crystals, from plane-wave PAW DFT in our DFT code, in r²SCAN, PBEsol and LAK (the meta-GGA of Lebeda, Aschebrock and Kümmel), all on one structure. The junction's potential comes from a slab of 162 atoms, with about 15 Å or more of each crystal, k-points that span 38 Å or more, a Gaussian smearing of 0.1 eV and no search for lower electronic states. Each crystal's potential comes from a bulk run of its own. The plane waves fade out smoothly around 450 eV in r²SCAN, 360 eV in PBEsol and 570 eV in LAK. The conductance per area, G, is averaged over the electrons' energies at 300 K, with the atoms at rest, and is summed over 1,335 inequivalent k-points in r²SCAN, which the program refined. With G₁ and G₂ the perfect crystals' ballistic conductances, the specific resistance is 1/G − (1/G₁ + 1/G₂)/2, a formula that takes the arriving electrons' directions to be randomised. 1 fΩ m² is 10⁻¹⁵ Ω m². Those sizes and methods are of the cell with 2.2 guests per nm². The clean boundary has the same cutoffs, in its own repeat.", "structure_found_by": "The clean boundary is flat, ordered and at 0 K. 829 trials on interatomic potentials, ranked by the learned potential PET-MAD, proposed its forms, at the crystal's own composition. r²SCAN relaxed the best in a periodic bicrystal, whose boundaries are about 13 Å apart, and this is the lowest that ended soundly, or the simplest that ties with it. It was then set between two perfect crystals at r²SCAN's lattice, which were held at the offset of that bicrystal's grains, and r²SCAN relaxed the 21 Å between them again, in a slab with about 7 Å or more of each. At 1.1 guests per nm², a learned potential proposed the guest's sites, r²SCAN relaxed 7 of them, and the lowest sound one was taken. Each denser cell starts from that site in a smaller repeat, with no new search, so it needn't be the lowest form at its coverage, and whether it would form wasn't calculated. Every cell was relaxed as a bicrystal with guests at one of its two boundaries, whose grains could part and slide, and then between perfect crystals as the clean one was. The guests are an ordered array, and not a random one. The dilute guest had no moment over 0.1 μB, so no cell has spin.", "tests": "On 15 ordered grain boundaries in 11 conductors, 25 Å of each crystal in the slab changed the resistance by at most 0.5%. Relaxing a region about 10 Å thicker around each of those boundaries changed its resistance by at most 2%. As a second code, SIESTA with TBtrans repeated 200 of our smaller ordered boundaries in PBEsol, on the same structures and by the same formula. Of those, 95 had a guest, and 183 were drawn at random. It gave no result on 2 more. Our DFT code's whole resistance differed from SIESTA's by a median 1.3%, and by at most 20%. In seven null tests, in which the guest was the host's own atom in a shaken supercell, the resistance came within 1.5% of the clean boundary's, and our margin for a real change is twice that. Without the refined run, what the guests add in the main method moved by a median 0.2% of the clean boundary's resistance, and by at most 3%, in 51 cells of 19 cases. A null test at copper's coherent twin was then 3.6% off, so without that run the margin is 7% at a boundary that reflects under a tenth.", "lab_check": "We found no usable measurement of what a known amount of an impurity adds to a boundary's resistance. On elemental metals' clean boundaries this method missed its lab check, as in earlier studies, since real polycrystals resisted up to several times as much.", "doubts": ["Some of these results are doubtful; see the notes after them."], "the_dilute_site": {"about": "In r²SCAN, PBEsol and RPBE, on r²SCAN's structures, scaled to each method's lattice, at a fixed length and at 0 K. A negative energy favours the boundary over the guest's lowest such site in the bulk. In 20 tests, twice the area moved such an energy by about 0.04 eV on average (3 to 6% of the mean size), and by 0.2 eV at most. The lab check above isn't of these energies.", "sort": "in place of Al", "distance_from_the_boundary's_plane_A": 0.0, "segregation_energy_eV": {"r²SCAN": -0.49, "PBEsol": -0.43, "RPBE": -0.46}}, "by_coverage": [{"guests_per_nm2": 1.1, "guests'_spacing_along_their_rows_and_between_those_A": [9.6, 9.5], "doubts": ["Some of these results are doubtful; see the notes after them."], "results": {"r²SCAN": {"specific_resistance_fOhm_m2": 0.567, "conductance_per_fOhm_m2": 0.6072, "perfect_crystal's_ballistic_conductance_per_fOhm_m2": 0.926, "percent_of_channels_reflected": 34.4, "program's_estimate_of_the_k_sum's_error_in_the_conductance_percent": 0.7}, "PBEsol": {"specific_resistance_fOhm_m2": 0.516, "conductance_per_fOhm_m2": 0.6404, "perfect_crystal's_ballistic_conductance_per_fOhm_m2": 0.956, "percent_of_channels_reflected": 33.0, "program's_estimate_of_the_k_sum's_error_in_the_conductance_percent": 0.6}, "LAK": {"specific_resistance_fOhm_m2": 0.589, "conductance_per_fOhm_m2": 0.5924, "perfect_crystal's_ballistic_conductance_per_fOhm_m2": 0.91, "percent_of_channels_reflected": 34.9, "program's_estimate_of_the_k_sum's_error_in_the_conductance_percent": 0.7}}, "clean_boundary's_specific_resistance_fOhm_m2": {"r²SCAN": 0.502, "PBEsol": 0.447, "LAK": 0.524}, "added_resistance_fOhm_m2": {"r²SCAN": 0.064, "PBEsol": 0.069, "LAK": 0.065}, "added_as_percent_of_the_clean": {"r²SCAN": 13, "PBEsol": 15, "LAK": 12}, "agreement": "All 3 methods with a value have it raise the resistance, by 12% to 15%.", "in_r²SCAN": {"guest's_neighbours_within_1.25_times_its_shortest_bonds_A": {"Al": [2.65, 2.65, 2.79, 2.79, 2.98, 3.0, 3.07], "Cu": [2.95, 2.95, 2.95, 2.95]}, "widening_over_the_clean_boundary_A": 0.01, "grains'_slide_from_the_start_A": 0.0, "largest_change_in_a_distance_under_3.5_A_from_the_start_A": 0.03, "guest's_Bader_charge_e": -0.71}, "notes_on_the_results": {"doubts": ["In r²SCAN and PBEsol and LAK this cell or the clean one lacks the second, refined self-consistent run, so their difference is less sure."]}}, {"guests_per_nm2": 2.2, "guests'_spacing_along_their_rows_and_between_those_A": [4.8, 9.5], "doubts": ["Some of these results are doubtful; see the notes after them."], "results": {"r²SCAN": {"specific_resistance_fOhm_m2": 0.619, "conductance_per_fOhm_m2": 0.5882, "perfect_crystal's_ballistic_conductance_per_fOhm_m2": 0.925, "percent_of_channels_reflected": 36.4, "program's_estimate_of_the_k_sum's_error_in_the_conductance_percent": 0.7}, "PBEsol": {"specific_resistance_fOhm_m2": 0.568, "conductance_per_fOhm_m2": 0.6195, "perfect_crystal's_ballistic_conductance_per_fOhm_m2": 0.956, "percent_of_channels_reflected": 35.2, "program's_estimate_of_the_k_sum's_error_in_the_conductance_percent": 0.6}, "LAK": {"specific_resistance_fOhm_m2": 0.648, "conductance_per_fOhm_m2": 0.5721, "perfect_crystal's_ballistic_conductance_per_fOhm_m2": 0.909, "percent_of_channels_reflected": 37.1, "program's_estimate_of_the_k_sum's_error_in_the_conductance_percent": 0.7}}, "clean_boundary's_specific_resistance_fOhm_m2": {"r²SCAN": 0.502, "PBEsol": 0.447, "LAK": 0.524}, "added_resistance_fOhm_m2": {"r²SCAN": 0.117, "PBEsol": 0.121, "LAK": 0.124}, "added_as_percent_of_the_clean": {"r²SCAN": 23, "PBEsol": 27, "LAK": 24}, "agreement": "All 3 methods with a value have it raise the resistance, by 23% to 27%.", "in_r²SCAN": {"guest's_neighbours_within_1.25_times_its_shortest_bonds_A": {"Al": [2.69, 2.69, 2.8, 2.8, 3.01, 3.01, 3.03], "Cu": [2.93, 2.93, 2.93, 2.93]}, "widening_over_the_clean_boundary_A": 0.01, "grains'_slide_from_the_start_A": 0.0, "largest_change_in_a_distance_under_3.5_A_from_the_start_A": 0.07, "guest's_Bader_charge_e": -0.67}, "notes_on_the_results": {"doubts": ["In r²SCAN and PBEsol and LAK this cell or the clean one lacks the second, refined self-consistent run, so their difference is less sure."]}}], "the_boundary": {"about": "In r²SCAN, for the clean boundary in the periodic bicrystal. A bond joins unlike atoms within 3.2 Å. An atom is disturbed if its neighbours lie, as a root mean square, over a tenth of the shortest bond from their places in either grain.", "lattice_constants_A": [6.001, 6.001, 4.8], "energy_J_m2": 0.273, "excess_volume_A3_per_A2": 0.07, "repeat's_area_A2": 45.5, "the_boundary's_plane_is": "a mirror", "disturbed_atoms_per_nm2": 22.0, "net_bonds_missing_per_nm2": 0.0, "shortest_distances_A": {"bicrystal": {"Al–Al": 2.64, "Al–Cu": 2.38, "Cu–Cu": 2.35}, "bulk": {"Al–Al": 2.7, "Al–Cu": 2.56, "Cu–Cu": 2.4}}}, "structure_at_2.2_guests_per_nm2": {"guest's_place_among_the_atoms_between_counted_from_0": 35, "repeat_in_the_plane_A": [[4.7997, 0.0, 0.0], [2.3999, 9.4891, 0.0]], "lower_crystal": {"fills_the_heights_below_A": 2.873, "vectors_A": [[4.7997, 0.0, 0.0], [-2.3999, 9.4891, 0.0], [-2.3999, 3.7956, 1.8978]], "atoms_A": [["Cu", 5.997, 8.539, 3.822], ["Cu", 8.396, 8.539, 3.822], ["Al", 4.797, 5.088, 5.979], ["Al", 7.197, 10.093, 5.46], ["Al", 4.797, 8.279, 6.064], ["Al", 7.197, 6.901, 5.375]]}, "atoms_between_A": [["Al", 4.797, 3.107, 3.475], ["Al", 4.797, 6.302, 3.549], ["Cu", 5.997, 8.541, 3.817], ["Cu", 3.596, 8.541, 3.817], ["Al", 2.397, 1.287, 4.083], ["Al", 2.397, 4.49, 4.167], ["Al", 2.397, 6.911, 5.37], ["Al", 4.797, 0.604, 5.459], ["Cu", 1.198, 2.843, 5.713], ["Cu", 3.596, 2.843, 5.713], ["Al", 4.797, 5.088, 5.967], ["Al", 4.797, 8.292, 6.062], ["Al", 2.397, 1.206, 7.276], ["Al", 2.397, 4.418, 7.315], ["Cu", 3.597, 6.653, 7.603], ["Cu", 5.996, 6.653, 7.603], ["Al", 2.397, 8.892, 7.868], ["Al", 4.797, 2.558, 7.949], ["Al", 4.797, 4.99, 9.113], ["Al", 4.797, 8.177, 9.258], ["Cu", 3.591, 0.927, 9.537], ["Cu", 1.203, 0.927, 9.537], ["Al", 2.397, 3.194, 9.702], ["Al", 2.397, 6.386, 9.824], ["Al", 4.797, 2.545, 11.034], ["Al", 2.397, 8.785, 11.103], ["Cu", 3.576, 4.754, 11.331], ["Cu", 1.217, 4.754, 11.331], ["Al", 4.797, 6.926, 11.704], ["Al", 2.397, 0.658, 11.809], ["Al", 2.397, 6.029, 13.351], ["Al", 4.797, 4.215, 13.351], ["Al", 4.797, 1.182, 13.351], ["Cu", 6.002, 8.41, 13.351], ["Cu", 3.592, 8.41, 13.351], ["Ag", 2.397, 2.996, 13.351], ["Al", 2.397, 0.658, 14.892], ["Al", 4.796, 6.925, 14.997], ["Cu", 1.217, 4.754, 15.371], ["Cu", 3.576, 4.754, 15.371], ["Al", 2.397, 8.785, 15.599], ["Al", 4.797, 2.545, 15.668], ["Al", 2.397, 6.386, 16.878], ["Al", 2.397, 3.193, 16.999], ["Cu", 1.203, 0.927, 17.165], ["Cu", 3.591, 0.927, 17.165], ["Al", 4.797, 8.177, 17.443], ["Al", 4.797, 4.99, 17.588], ["Al", 4.797, 2.557, 18.753], ["Al", 2.397, 8.891, 18.833], ["Cu", 5.997, 6.653, 19.098], ["Cu", 3.597, 6.653, 19.098], ["Al", 2.397, 4.418, 19.386], ["Al", 2.397, 1.205, 19.425], ["Al", 4.797, 8.292, 20.64], ["Al", 4.797, 5.087, 20.734], ["Cu", 3.596, 2.843, 20.989], ["Cu", 1.198, 2.843, 20.989], ["Al", 4.797, 0.603, 21.243], ["Al", 2.397, 6.911, 21.331], ["Al", 2.397, 4.49, 22.535], ["Al", 2.397, 1.286, 22.619], ["Cu", 3.596, 8.541, 22.885], ["Cu", 5.998, 8.541, 22.885], ["Al", 4.797, 6.302, 23.152], ["Al", 4.797, 3.106, 23.227]], "upper_crystal": {"fills_the_heights_above_A": 23.829, "vectors_A": [[-4.7997, 0.0, 0.0], [2.3999, -9.4891, 0.0], [2.3999, -3.7956, 1.8978]], "atoms_A": [["Cu", 1.197, 0.948, 17.186], ["Cu", -1.203, 0.948, 17.186], ["Al", 2.397, 4.399, 19.344], ["Al", -0.003, -0.605, 18.824], ["Al", 2.397, 1.208, 19.429], ["Al", -0.003, 2.586, 18.74]]}}, "notes_on_the_results": {"doubts": ["Its disturbed atoms lie in separate layers, or spread over more than 9 Å, so it may include a fault beside the named boundary, and its values are those of the whole."]}, "run_times": ["r²SCAN relaxation between two leads, in our DFT code (114 atoms): 16 s on one H200.", "r²SCAN relaxation of a bicrystal and its third vector, in our DFT code, 2 runs (84 to 168 atoms): 86 to 97 s each on 32 vCPUs (Intel Xeon).", "r²SCAN relaxation of a bicrystal and its third vector, in our DFT code, 2 runs (84 to 168 atoms): 10 to 11 s each on one H100.", "r²SCAN relaxation between two leads, in our DFT code, 2 runs (114 to 228 atoms): 127 to 380 s each on 32 vCPUs (Intel Xeon, Intel Xeon Platinum 8488C).", "r²SCAN transmission in our DFT code, 2 runs (162 to 324 atoms): 82 to 411 s each on one H100.", "PBEsol transmission in our DFT code (324 atoms): 327 s on one H100.", "LAK transmission in our DFT code, 2 runs (162 to 324 atoms): 117 to 519 s each on one H100.", "PBEsol transmission in our DFT code, 2 runs (162 atoms): 914 to 1,361 s each on 32 vCPUs (AMD EPYC, AMD EPYC 9755).", "r²SCAN transmission in our DFT code (162 atoms): 2,099 s on 32 vCPUs (AMD EPYC).", "LAK transmission in our DFT code (162 atoms): 3,228 s on 32 vCPUs (AMD EPYC)."]}